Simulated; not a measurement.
{"formula": "SiC", "space_group": "F-43m", "property": "surface energy and band edges", "of": {"face": "(1 1 0)", "termination": "SiC, with SiC at 1.54 Å beneath it as cut"}, "method": {"name": "r²SCAN on a slab, with HSE06 for the band edges that are marked so", "program": "dft", "known_error": "In our tests on ten faces, ionisation energies were on average 0.4 eV off in HSE06 and 0.8 in r²SCAN, and up to 1.1 and 1.7 too low (MgO), and seven faces' affinities 0.3 and 0.4 eV off on average, and up to 0.9 and 1.2; the surface energy is untested."}, "notes": ["The band edges are the crystal's own, and leave out the face's states in the gap.", "The cut breaks 14.9 Si–C (1.89 Å) bonds per nm², for the two new faces together.", "The slab is bare and stoichiometric. A learned potential (PET-OMat) chose its cut and starting positions, from which r²SCAN relaxed it, with its middle held. A reconstruction may have been missed.", "The remaining notes are on the crystal's structure and ground state.", "The gap in r²SCAN is typically 20 to 30% too narrow, by our tests."], "caution": "The crystal's structure or ground state is in some doubt; see the notes after the results.", "structure": {"cell": {"a": 4.356}, "sites": [["Si", "4a", 0, 0, 0], ["C", "4c", 0.25, 0.25, 0.25]], "relaxed_in": "r²SCAN", "starting_structure": "a measured one from the Crystallography Open Database", "slab": {"atoms": 28, "thickness_A": 21.6, "surface_cell": {"a": 3.08, "b": 4.36, "gamma": 90.0}}}, "values": {"surface_energy_J_per_m2": 3.19, "ionisation_energy_eV": 6.2, "electron_affinity_eV": 4.48, "ionisation_energy_hse06_eV": 6.57, "electron_affinity_hse06_eV": 4.34, "gap_at_face_eV": 0.61, "filled_surface_states_above_valence_top_eV": 0.54, "empty_surface_states_below_conduction_bottom_eV": 0.57, "tensile_surface_stress_averaged_over_directions_N_per_m": -0.8, "outer_atoms_move_out_from_slab_middle_A": {"Si": -0.24, "C": -0.01}}, "measured": ["Measured on SiC (3C, F-43m): electron affinity 3.8 eV.", "Measured on SiC (cubic, F-43m): ionisation energy 7 eV (photoemission threshold).", "Measured on SiC (hexagonal, P63mc): mean surface energy 3 J/m².", "Measured on SiC (phase not stated): mean surface energy 2.8 J/m² (ceramic)."], "ground_state": {"method": "r²SCAN", "program": "dft", "energy_above_hull_meV_per_atom": 0, "magnetic_order": "none"}, "notes_on_the_results": {"notes": ["The remaining notes are on the crystal's structure and ground state.", "One structure of this formula that might lie lower, SiC (space group R3m, with 98 atoms in its primitive cell), went uncalculated, so the energy above the hull may be too low."]}, "run_times": {"this_property": ["The learned potential PET-OMat, first guess at the structure, which DFT may not use (2 atoms): 10 s on 4 vCPUs (Intel Xeon).", "The learned potential PET-OMat, screening and relaxations of candidate slabs, 4 runs (at most 128 atoms): from 28 s (1 face) to 92 s (7 faces) on 16 vCPUs, summing to 3.9 min.", "r²SCAN relaxation in a fixed cell (20 atoms, 24 k-points, cell with vacuum, 4 steps): 28 s on 4 vCPUs (AMD EPYC).", "r²SCAN relaxation in a fixed cell, 4 runs (cell with vacuum): from 61 s (28 atoms, 18 k-points, 7 steps) to 3.2 min (40 atoms, 72 k-points, 5 steps) on 16 vCPUs, summing to 6.7 min.", "r²SCAN single point, 13 runs: from 1 s (2 atoms, 490 k-points) to 1.9 min (40 atoms, 28 k-points, cell with vacuum) on 4 vCPUs, summing to 5.6 min.", "r²SCAN single point, 6 runs: from 14 s (4 atoms, 4,950 k-points) to 3.4 min (64 atoms, 99 k-points, cell with vacuum) on 16 vCPUs, summing to 7.2 min.", "r²SCAN single point with band energies, 2 runs (cell with vacuum): 41 s (28 atoms, 70 k-points, bands at 44 k-points) and 1.7 min (40 atoms, 162 k-points, bands at 28 k-points) on 16 vCPUs.", "r²SCAN single point with band energies, 2 runs (2 atoms, bands at 1 k-point): 1 s (432 k-points) and 1 s (7×7×7 k-mesh) on 4 vCPUs (AMD EPYC).", "HSE06 single point with band energies (2 atoms, 432 k-points, bands at 1 k-point): 9 s on 16 vCPUs (Intel Xeon).", "HSE06 single point, 2 runs (cell with vacuum): 72 s (20 atoms, 24 k-points) and 4.0 min (28 atoms, 28 k-points) on 16 vCPUs.", "Together these used 7.2 vCPU-hours.", "These runs were for 4 cuts of its faces together."]}}